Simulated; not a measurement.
{"formula": "CrCo2Ni9", "space_group": "P4/mmm", "property": "magnetic ground state among collinear orders", "method": {"name": "r²SCAN", "program": "dft", "known_error": "On metals of V to Ni other than oxides and halides in our tests, it told rightly whether a magnet has a net moment or is an antiferromagnet in 82 of 96, made strong magnets' net moments 14% too large on average, and gave moments to 13 of 22 that have no magnetic order. Its competing phases and elements may have used any of our builds. Put on one zero, their energies agreed within 0.13 meV per atom in nine of ten, but about one magnetic run in fifty ended in another state."}, "notes": ["The moments are spins alone, and a site's is that within a sphere whose radius is about 0.4 of its atom's shortest bond.", "A label such as Ni1 counts that element's sites, in the structure's order.", "Moments that are too large can reverse the polarisation's sign, as they do in iron.", "r²SCAN puts the magnetic metals Cr, Fe and Co too low in energy beside many of their compounds, so one that has been made can seem unstable, most of all where that element is among its competing phases.", "In our tests r²SCAN made most magnetic metals' net moments too large, a few by over half. A weak moment can be several times too large, and even a large one may not be real."], "caution": "Some of these results are doubtful; see the notes after them.", "structure": {"cell": {"a": 3.488, "c": 10.647}, "sites": [["Cr", "1a", 0, 0, 0], ["Co", "2g", 0, 0, 0.3341], ["Ni", "1c", 0.5, 0.5, 0], ["Ni", "2e", 0, 0.5, 0.5], ["Ni", "2h", 0.5, 0.5, 0.3352], ["Ni", "4i", 0, 0.5, 0.1709]], "relaxed_in": "r²SCAN", "starting_structure": "a calculated one from the Alexandria database"}, "values": {"magnetic_order": "ferromagnetic", "kind_of_order_is_decided_in_this_method": true, "net_moment_μB_per_formula_unit": 12.79, "magnetisation_T": 1.15, "site_moments_μB": {"Cr": 2.66, "Co": 2.07, "Ni1": 0.64, "Ni2": 0.78, "Ni3": 0.82, "Ni4": 0.69}, "spin_polarisation_at_fermi_level_percent": -12, "list_of_orders": [{"order": "parallel spins", "energy_meV_per_magnetic_atom": 0}, {"order": "Co opposed to Cr (spins opposed in none of the Cr–Cr pairs at 3.49 Å, none of the Co–Co pairs at 3.53 Å and all of the Co–Cr pairs at 3.56 Å)", "energy_meV_per_magnetic_atom": 12.6}, {"order": "spins opposed in none of the Cr–Cr pairs at 3.49 Å, half of the Co–Co pairs at 3.53 Å and half of the Co–Cr pairs at 3.56 Å", "energy_meV_per_magnetic_atom": 24}, {"order": "spins opposed in all of the Cr–Cr pairs at 3.49 Å, none of the Co–Co pairs at 3.53 Å and none of the Co–Cr pairs at 3.56 Å", "energy_meV_per_magnetic_atom": 41}]}, "ground_state": {"method": "r²SCAN", "program": "dft", "energy_above_hull_meV_per_atom": 35}, "notes_on_the_results": {"notes": ["By their coarse meshes of k-points, the list's energies can be several meV off.", "The polarisation is averaged over about 0.1 eV, and is negative since it favours the minority spin.", "This is the lowest state found from 15 collinear starts. The list's distances and energies, per Cr or Co or Ni atom, are from rougher runs with fewer k-points, on the structure relaxed from parallel spins. With the two compared states relaxed and with the full k-points, the best other state lies 7.3 meV per Cr or Co or Ni atom higher. The list leaves out further states, from +27 up.", "The best other state, which lay at +12.6 meV per Cr or Co or Ni atom in the rougher runs, has relaxed into a structure that differs from the ground state's by a strain of up to 2.5% and shifts of up to 0.02 Å. A start with parallel spins that is relaxed from there reaches no clearly lower form."]}}